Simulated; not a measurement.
{"formula": "Li2TiGeO5", "space_group": "P4/nmm", "property": "relaxed structure and ground state", "method": {"name": "PBE0", "program": "dft", "in_general": "The crystal is relaxed with density functional theory in a plane-wave PAW code, using PBE0, a hybrid functional with a quarter of exact exchange, with spin. DFT starts from a learned potential's guess (PET-MAD or PET-OMat) where that lies near the starting structure, and from the starting structure too where the guess goes far. A few collinear magnetic orders are tried wherever a moment survives, and the relaxation keeps the starting symmetry unless such an order lowers it. All this is at 0 K, for perfectly ordered crystals, without zero-point energy, spin–orbit coupling, a Hubbard U or long-range dispersion forces. Here r²SCAN relaxes each crystal first and searches its magnetic orders. PBE0 then relaxes it again on a coarser k-mesh, and its energy is corrected to the usual mesh by the change that r²SCAN shows between the two. In HSE06, where we tested it, that leaves an error of about 2 meV per atom in an insulator, and up to 20 in a metal. Where both functionals give a crystal no moments and a gap of over 0.15 eV, and r²SCAN shows that the coarser mesh displaces its structure, that is corrected in the same way."}, "values": {"volume_Å3_per_atom": 10.74, "density_g_per_cm3": 3.68, "band_gap_eV": 6.38, "least_direct_gap_eV": 6.68, "magnetic_order": "none"}, "structure": {"origin_choice": 2, "cell": {"a": 6.591, "c": 4.451}, "sites": [["Li", "4d", 0, 0, 0], ["Ti", "2c", 0.25, 0.25, 0.3926], ["Ge", "2b", 0.75, 0.25, 0.5], ["O", "2c", 0.25, 0.25, 0.7716], ["O", "8i", 0.25, 0.5363, 0.268]], "relaxed_in": "PBE0", "starting_structure": "a calculated one from the Materials Project", "before_relaxation": {"space_group": "P4/nmm", "origin_choice": 2, "cell": {"a": 6.659, "c": 4.553}, "sites": [["Li", "4d", 0, 0, 0], ["Ti", "2c", 0.25, 0.25, 0.3956], ["Ge", "2b", 0.75, 0.25, 0.5], ["O", "2c", 0.25, 0.25, 0.7726], ["O", "8i", 0.25, 0.5364, 0.2685]]}}, "notes_on_the_results": {"notes": ["Relaxed Li₂TiGeO₅: space group P4/nmm, 18 atoms in the primitive cell, 10.74 Å³ per atom, 3.68 g/cm³", "Neighbours: Li has 6 O (4 at 2.05 and 2 at 2.54 Å) [LiO₆ octahedron, uneven bonds, angles 78 to 102°]. Ti has 5 O (1 at 1.69 and 4 at 1.97 Å) [TiO₅ square pyramid]. Ge has 4 O at 1.75 Å [GeO₄ tetrahedron]. O1 has 1 Ti at 1.69 Å and 4 Li at 2.54 Å. O2 has 1 Ge at 1.75 Å, 1 Ti at 1.97 Å and 2 Li at 2.05 Å. The shortest Li–Ti distance is 2.91 Å, Li–Ge 3.22 Å, Li–Li 3.30 Å and Ti–Ge 3.33 Å.", "Formation energy: −2.440 eV per atom, from bcc Li (space group Im-3m), ω-Ti (space group P6/mmm; PBE0 puts this form 12 meV per atom lower than hcp Ti), Ge (space group Fd-3m) and O₂ molecules.", "Magnetism: no moments.", "r²SCAN had relaxed the crystal to 10.73 Å³ per atom.", "Band gap (PBE0): 6.38 eV, indirect, from Γ to M. The least direct gap is 6.68 eV, at Γ. On this structure r²SCAN's gap is 4.16 eV, and its least direct gap is 4.40 eV."]}, "run_times": {"this_calculation": ["r²SCAN single point, 4 runs (18 atoms): from 7 s (16 k-points) to 15 s (48 k-points, spin-polarised) on 4 vCPUs (Intel Xeon), summing to 45 s.", "r²SCAN relaxation (18 atoms, 48 k-points, 5 steps): 12 s on 4 vCPUs (Intel Xeon).", "PBE0 relaxation (18 atoms, 16 k-points, 6 steps): 23 s on 16 vCPUs (AMD EPYC).", "r²SCAN single point with band energies, 3 runs (18 atoms, 48 k-points): from 5 s (bands at 12 k-points) to 23 s (bands at 60 k-points) on 4 vCPUs, summing to 35 s.", "PBE0 single point with band energies (18 atoms, 45 k-points, bands at 5 k-points): 52 s on 16 vCPUs (Intel Xeon).", "Together these used 26 vCPU-minutes."]}}